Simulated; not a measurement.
{"formula": "Ba3Sc4O9", "space_group": "R-3m", "property": "electronic permittivity and Born charges", "method": {"name": "HSE06 perturbation theory, with the ions held, on the structure from r²SCAN", "program": "dft", "known_error": "In our tests of HSE06 on 19 crystals without moments, the electronic permittivity was typically 2% from the measured one, and at worst 35% too low."}, "notes": ["The indices and the reflectance, at normal incidence, hold well below the gap and above the vibrations, and the polarisability is by Clausius and Mossotti's relation. A single permittivity is a mean over directions, and the single index and the reflectance follow from the mean electronic permittivity. The principal indices are listed lowest first, and the birefringence is their spread.", "Tensors have x along a and y in the plane of a and b, and a Born tensor is that of the atom at its site's listed position, with a row for each direction of the field. An element's sites are numbered in the structure's order.", "The remaining notes are on the crystal's structure and ground state.", "The gap in r²SCAN is typically 20 to 30% too narrow, by our tests."], "caution": "Some of these results are doubtful; see the notes after them.", "values": {"electronic_permittivity": 4.04, "refractive_index": 2.01, "principal_refractive_indices": [1.996, 1.996, 2.041], "birefringence": 0.045, "reflectance_below_the_gap": 0.113, "electronic_polarisability_Å3_per_formula_unit": 27.7, "electronic_permittivity_tensor": [[3.98, 0, 0], [0, 3.98, 0], [0, 0, 4.17]], "born_charges_e": [{"site": "Ba1", "mean": 2.78, "tensor": [[2.88, 0, 0], [0, 2.88, 0], [0, 0, 2.57]]}, {"site": "Ba2", "mean": 2.71, "tensor": [[2.83, 0, 0], [0, 2.83, 0], [0, 0, 2.47]]}, {"site": "Sc1", "mean": 3.47, "tensor": [[3.27, 0, 0], [0, 3.27, 0], [0, 0, 3.86]]}, {"site": "Sc2", "mean": 4.0, "tensor": [[3.79, 0, 0], [0, 3.79, 0], [0, 0, 4.41]]}, {"site": "O1", "mean": -2.67, "tensor": [[-2.03, 0, 0], [0, -3.25, -0.45], [0, -0.56, -2.75]]}, {"site": "O2", "mean": -2.52, "tensor": [[-2.76, 0.52, -0.47], [0.52, -2.16, 0.27], [-0.38, 0.22, -2.64]]}]}, "structure": {"cell": {"a": 5.789, "c": 23.818}, "sites": [["Ba", "3a", 0, 0, 0], ["Ba", "6c", 0, 0, 0.4211], ["Sc", "6c", 0, 0, 0.1578], ["Sc", "6c", 0, 0, 0.2821], ["O", "9e", 0.5, 0, 0], ["O", "18h", 0.1614, 0.8386, 0.7769]], "relaxed_in": "r²SCAN", "starting_structure": "a calculated one, made by putting other elements into a structure from the Materials Project or the Crystallography Open Database and relaxing it with the learned potential PET-OMat"}, "ground_state": {"method": "r²SCAN", "program": "dft", "energy_above_hull_meV_per_atom": 0, "magnetic_order": "none"}, "notes_on_the_results": {"notes": ["The structure's stability wasn't tested in HSE06. In r²SCAN a vibration at Γ is imaginary, at 58i cm⁻¹."]}, "run_times": {"this_property": ["HSE06 single point (16 atoms, 16 k-points): 15 s on 16 vCPUs (AMD EPYC).", "HSE06 DFPT permittivity and Born charges with their ground state, 2 runs (16 atoms): 1.9 min (16 k-points) and 6.5 min (49 k-points) on 16 vCPUs (AMD EPYC).", "Together these used 2.3 vCPU-hours."]}}